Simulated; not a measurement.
{"formula": "Cs2ThSe3", "space_group": "C2/m", "property": "electric field gradients and quadrupole couplings", "method": {"name": "r²SCAN+rVV10", "program": "dft", "known_error": "In our tests on 74 crystals, 83 quadrupole couplings of various elements lay typically 10% from the measured ones, and within 25% four times in five, though small ones can be far off."}, "notes": ["The gradients are for atoms at rest. Vzz is the tensor's principal value of largest size. A coupling is the size of eQVzz/h, for the isotope's tabulated quadrupole moment Q (Stone, IAEA, INDC(NDS)-0833, 2021). A site's number counts its element's sites in the structure's order.", "Spin–orbit coupling is left out, which can move the gradients at and beside Th. In our tests it moved some heavy elements' by next to nothing, and Bi's in Bi₂Se₃ by over half.", "We haven't compared a gradient at Th with measurement, so the known error doesn't cover it.", "The remaining notes are on the crystal's structure and ground state.", "The gap in r²SCAN+rVV10 is typically 20 to 30% too narrow, by our tests."], "caution": "Some of these results are doubtful; see the notes after them.", "values": {"sites": {"Cs1": {"Vzz_1e21_V_per_m2": -15.0, "asymmetry": 0.43, "Vzz_axis": "at 18° to its shortest bond (to Se)", "isotope": "133Cs", "quadrupole_coupling_size_MHz": 1.25, "highest_NQR_line_MHz": 0.262}, "Cs2": {"Vzz_1e21_V_per_m2": 9.24, "asymmetry": 0.25, "Vzz_axis": "at 64° to its shortest bond (to Se)", "isotope": "133Cs", "quadrupole_coupling_size_MHz": 0.767, "highest_NQR_line_MHz": 0.163}, "Cs3": {"Vzz_1e21_V_per_m2": -11.8, "asymmetry": 0.17, "Vzz_axis": "at 39° to its shortest bond (to Se)", "isotope": "133Cs", "quadrupole_coupling_size_MHz": 0.975, "highest_NQR_line_MHz": 0.208}, "Th": {"Vzz_1e21_V_per_m2": -1.54, "asymmetry": 0.45, "isotope": "229Th", "quadrupole_coupling_size_MHz": 116, "highest_NQR_line_MHz": 33.5}, "Se1": {"Vzz_1e21_V_per_m2": -1.6, "asymmetry": 0.91}, "Se2": {"Vzz_1e21_V_per_m2": -1.59, "asymmetry": 0.18}}}, "structure": {"cell": {"a": 7.92, "b": 13.638, "c": 8.729, "beta": 107.68}, "sites": [["Cs", "2a", 0, 0, 0], ["Cs", "2d", 0, 0.5, 0.5], ["Cs", "4g", 0, 0.3524, 0], ["Th", "4h", 0, 0.1682, 0.5], ["Se", "4i", 0.1788, 0, 0.6923], ["Se", "8j", 0.2365, 0.1947, 0.299]], "relaxed_in": "r²SCAN+rVV10", "starting_structure": "a calculated one from the Alexandria database"}, "ground_state": {"method": "r²SCAN+rVV10", "program": "dft", "energy_above_hull_meV_per_atom": 0, "magnetic_order": "none"}, "notes_on_the_results": {"notes": ["Where the asymmetry is near 1, Vzz's sign and axis say little."]}, "run_times": {"this_property": ["r²SCAN+rVV10 single point with electric field gradients (12 atoms, 100 k-points): 8 s on 16 vCPUs (AMD EPYC)."]}}